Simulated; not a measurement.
{"film": "amorphous In–Ga oxide (In:Ga = 1:5)", "defect": "an added O₂ molecule", "series": "O₂ molecules in amorphous In–Ga oxide (In:Ga = 1:5), from site to site", "method": "Plane-wave PAW DFT in our DFT code, at the one k-point (¼, ¼, ¼) and at the film's own fixed lattice. r²SCAN found the structures, with the middle of a smooth cutoff at 330 eV in the searches and then at 540 eV. HSE06, DD-PBE0 and HISS are single points at those structures, at 510 eV. DD-PBE0 has 1/ε∞ = 0.298 of exact exchange, by the film's calculated ε∞, and HISS is a double range-separated hybrid. An even number of electrons was relaxed without spin, and then tested for a lower magnetic state in r²SCAN, but not in the hybrids. \"HSE06, relaxed\" is no single point, but has each structure converged again in HSE06. At each charge DFT relaxed starting structures about the site. Where a first round of those gave a form of the wanted sort, with an even number of electrons, a learned potential proposed more. The lowest form of that sort was taken, which needn't be the lowest in the cell. Where hops were searched, it then settled, step by step, into any lower minimum that it reaches with its charge kept, either over less than 0.2 eV or, if that minimum is no hop away, by a way no higher than its lowest hop. The film wasn't annealed about it. The two added O stay bonded: as a molecule at 0, a superoxide at −1 and a peroxide at −2. Unlike other even forms, the molecule was relaxed with spin, as a triplet, and has to keep at least 1.4 of its spin of 2 on its own atoms. Two separate added O may lie lower, and so may the charge −4, as two oxide ions. The first starts lay within about 3.5 Å of the chosen O, and were followed wherever they relaxed to. No dispersion correction was added, which would lower a molecule's energy in the film. Its turning and rattling are treated as harmonic vibrations, which is crude in a wide void. A formation energy has the Fermi level at the same method's conduction edge, counts O from ½O₂ at rest, and has Kumagai and Oba's correction for a charge's images. A level (q/q′) is the Fermi level at which those charges' lowest forms tie. Unless they say otherwise, levels are counted from the same method's conduction edge in the perfect cell, with its atoms at rest, so a positive one is in the band. The valence edge is that cell's highest filled level, and a level under it means that the holes would rather be in the band. Two charges' forms may lie at different places, and what is calculated from both then includes the energy of that move. The edges are from a 2×2×2 mesh through Γ. Electrons that spread over more than a quarter of the atoms are the band's, and give no value. Atoms' charges and spins, lengths and harmonic wavenumbers are r²SCAN's, the last with all but the defect's own atoms held. A free energy adds the ideal gases, those atoms' modes and an O₂'s spin states, less the chosen O's three modes for each O of the film that those atoms include or replace, and no other change in the film's vibrations or edges. To see whether the glass itself had relaxed, each of r²SCAN's forms was undone and relaxed, which can miss a gain. A form one hop away wasn't, and may include one. It's the end of a hop that was recorded, and others may end lower. In, Ga and Zn count as bonded to O, F or N within 2.65, 2.35 and 2.5 Å, and to Cl within 0.35 more. Two anions are bonded within 2.1 Å, or 2.3 with Cl. A metal's count of O leaves out an added O₂. Its bond to O is broken or made if it passes that length by 0.15 Å on both sides. Coordinates are in Å from the middle of the defect's anions, or from the O that has most of a lone hole, as are a form's distances to the chosen site and to other forms. The film's change leaves out any atom that is added or taken out, with its bonds.", "film's_making": "The film is modelled by 8 cubic, periodic and stoichiometric cells of 180 atoms, with no surface and no hydrogen of their own. A learned potential cooled each from a melt, at 10 K/ps from 1,900 to 700 K, at no pressure. r²SCAN relaxed the cells to zero pressure, though a cube keeps a shear stress of about 1 GPa, and aged them: it put a vacancy (neutral, and +2) or a proton at each O, or a hydride beside each metal atom, relaxed, undid that and relaxed again, and kept any form that was over 0.04 eV lower with no O–O or metal–metal bond. A wider search can still find lower ones. A sputtered or ALD film isn't made so, and its structure may differ.", "known_errors": "At 30 sites of ten such defects in three compositions, r²SCAN's search was repeated with up to twice the starts and other random shakes. Of their 55 forms, 51 kept their energy within 0.05 eV. The other four differed by 0.3 to 0.5 eV (20 to 35% of r²SCAN's mean gap), two each way, so a search can miss a lower form. In cells four times as large, relaxed again in r²SCAN at the lower cutoff and with no new search, 55 formation energies moved by 0.13 eV, and 39 levels by 0.12 (root mean squares; both about 9% of that gap). Those of charged added O, of two holes and of two trapped electrons moved by up to 0.5. At the same structures, 16 r²SCAN levels differed in VASP by 0.04 eV, and 47 formation energies by 0.08 (root mean squares; 3 and 6% of that gap). From each method's conduction edge, 27 two-electron levels of added O, and of N, F or Cl in an O's place, lay on average 0.60 eV higher in r²SCAN than in the RPA with G₀W₀'s edge, and 0.42 higher in HSE06 (20 and 14% of G₀W₀'s gap). DD-PBE0's and HISS's differed from the RPA's by 2 and 4% of it (root mean squares).", "lab_check": "No energy or level of this defect in an amorphous film was compared with a measurement, so those and their trends with composition are unchecked. We found no sound measured energy of a peroxide of In, Ga or Zn. In crystals, the enthalpies of making Li₂O₂, SrO₂ and BaO₂ from their metals' oxides and O₂ were compared with measured ones, at 298 K and with r²SCAN's harmonic modes. HSE06's were too high by 0.29 eV for each added O (a root mean square; 49% of their size), which misses our bar of 0.2 eV, DD-PBE0's by 49%, HISS's by 41% and r²SCAN's by 27%. HSE06's changes between metals were off by 17% of the measured changes, within our bar of 50%. HSE06's gap of amorphous InGaZnO₄ is 21% under measured ones, and DD-PBE0's and HISS's are 8 to 9% over.", "cell": {"atoms": "In12 Ga60 O108", "side_Å": 13.13, "film's_density_g/cm³": 5.5}, "site": "cell 6, site 125, an O that was chosen beside its cell's widest void", "cell's_gap_eV": {"r²SCAN": 1.68, "HSE06": 2.79, "DD-PBE0": 3.98, "HISS": 3.78, "HSE06, relaxed": 2.84}, "calculated_static_permittivity_in_the_correction": 11.8, "charges": [{"charge": "0", "starting_structures": "28, of which 1 shared their charge with a band, or had another spin on the molecule", "it_is": "a triplet O₂ molecule", "bonds": ["O–O at 1.205 Å"], "its_anions": [{"atom": "O", "its_metals_(and_how_many_O_each_has)": "none", "Bader_charge_e": 0.0, "spin": 0.97}, {"atom": "O", "its_metals_(and_how_many_O_each_has)": "none", "Bader_charge_e": -0.06, "spin": 0.93}], "from_the_chosen_site_Å": 2.58, "film's_change": {"furthest_move": "O by 0.61 Å", "move_over_0.5_Å": "1 O", "bonds_made": "1 Ga–O"}, "atoms_within_3.5_Å_xyz": "O 0.17 -0.20 0.54; O -0.17 0.20 -0.54; O -2.32 0.84 1.14; O 0.09 -2.48 -1.20; O 2.43 -0.51 -1.37; O -0.10 2.87 0.25; Ga -1.79 2.27 0.00; O 2.66 0.06 1.71; Ga 0.00 -3.16 0.55; Ga 1.48 -1.84 -2.29; Ga 3.34 -0.69 0.19; O -2.96 -1.55 -0.77; O -1.60 -2.72 1.43; O 1.19 -2.73 1.78", "its_own_atoms'_wavenumbers_cm⁻¹": [1595, 214, 182, 138, 125, 65], "formation_energy_eV": {"r²SCAN": 0.31, "HSE06": 0.69, "DD-PBE0": 0.67, "HISS": 0.64, "HSE06, relaxed": 0.69}, "to_add_for_a_free_energy_eV": {"against": "0.2 bar of O₂", "100 °C": 0.62, "250 °C": 0.84}}, {"charge": "−1", "starting_structures": "14", "it_is": "a superoxide ion", "bonds": ["O–O at 1.323 Å"], "its_anions": [{"atom": "O", "its_metals_(and_how_many_O_each_has)": "Ga at 2.20 Å (4 O)", "Bader_charge_e": -0.47, "spin": 0.4}, {"atom": "O", "its_metals_(and_how_many_O_each_has)": "Ga at 2.14 Å (4 O)", "Bader_charge_e": -0.35, "spin": 0.52}], "from_the_chosen_site_Å": 3.17, "film's_change": {"furthest_move": "O by 0.64 Å", "move_over_0.5_Å": "1 O"}, "its_own_atoms'_wavenumbers_cm⁻¹": [1186, 414, 287, 228, 208, 143], "highest_filled_Kohn–Sham_level,_where_it's_over_the_valence_edge_and_lies_at_the_defect,_from_the_conduction_edge_eV": {"r²SCAN": -1.19, "HSE06": -2.45, "DD-PBE0": -3.68, "HSE06, relaxed": -2.28}, "formation_energy_eV": {"r²SCAN": 0.03, "HSE06": 0.2, "DD-PBE0": -0.31, "HISS": -0.28, "HSE06, relaxed": 0.17}, "of_which_the_images'_correction_in_r²SCAN_eV": 0.11, "to_add_for_a_free_energy_eV": {"against": "0.2 bar of O₂", "100 °C": 0.7}}, {"charge": "−2", "starting_structures": "40", "it_is": "a peroxide ion", "bonds": ["O–O at 1.484 Å"], "its_anions": [{"atom": "O", "its_metals_(and_how_many_O_each_has)": "Ga at 2.01 Å (4 O), Ga at 2.09 Å (4 O)", "Bader_charge_e": -0.7}, {"atom": "O", "its_metals_(and_how_many_O_each_has)": "In at 2.29 Å (6 O), In at 2.39 Å (6 O)", "Bader_charge_e": -0.71}], "from_the_chosen_site_Å": 2.95, "film's_change": {"furthest_move": "O by 1.34 Å", "move_over_0.5_Å": "4 O", "bonds_broken": "1 In–O and 1 Ga–O", "bonds_made": "1 In–O and 1 Ga–O"}, "atoms_within_3.5_Å_xyz": "O 0.59 0.44 -0.07; O -0.59 -0.44 0.07; Ga 0.16 1.66 1.57; Ga 0.01 1.82 -1.41; O -1.02 2.35 0.24; In -2.64 0.10 -0.81; In -0.27 -2.76 -0.43; O -0.21 0.20 2.79; Ga -1.57 -0.93 2.27; O -1.49 1.11 -2.29; O 0.09 -1.93 -2.32; Ga 1.38 -0.68 -2.69; O -1.52 -2.45 1.25; O 1.15 1.12 -2.78; O 1.63 -2.82 0.59; O -2.98 0.09 1.48; O -2.38 -2.01 -1.50", "its_own_atoms'_wavenumbers_cm⁻¹": [874, 471, 352, 340, 296, 256], "formation_energy_eV": {"r²SCAN": -0.83, "HSE06": -0.74, "DD-PBE0": -1.7, "HISS": -1.48, "HSE06, relaxed": -0.81}, "of_which_the_images'_correction_in_r²SCAN_eV": 0.43, "to_add_for_a_free_energy_eV": {"against": "0.2 bar of O₂", "100 °C": 0.76}}], "between_the_charges'_forms_in_r²SCAN_Å": {"0 and −1": 2.1, "0 and −2": 2.8, "−1 and −2": 1.1}, "levels_from_the_conduction_edge_eV": {"(0/−2)": {"r²SCAN": -0.57, "HSE06": -0.71, "DD-PBE0": -1.19, "HISS": -1.06, "HSE06, relaxed": -0.75}, "(0/−1)": {"r²SCAN": -0.29, "HSE06": -0.49, "DD-PBE0": -0.98, "HISS": -0.93, "HSE06, relaxed": -0.52}, "(−1/−2)": {"r²SCAN": -0.86, "HSE06": -0.94, "DD-PBE0": -1.39, "HISS": -1.2, "HSE06, relaxed": -0.97}}, "correlation_energy_U,_the_second_electron's_level_less_the_first's_eV": {"r²SCAN": -0.57, "HSE06": -0.45, "DD-PBE0": -0.41, "HISS": -0.27, "HSE06, relaxed": -0.45}, "stablest_of_these_charges_at_the_conduction_edge,_before_any_hop": {"r²SCAN": "−2", "HSE06": "−2", "DD-PBE0": "−2", "HISS": "−2", "HSE06, relaxed": "−2"}, "those_methods_agree_on_it": true, "note_on_the_runs": "A run of rough relaxations has up to four, with the time of all and the steps of the longest.", "run_times": ["rough r²SCAN relaxations of a search, in our DFT code, 7 runs (182 atoms): 899 to 3,325 s each on 8 vCPUs (AMD EPYC, Intel Xeon).", "rough r²SCAN relaxations of a search, in our DFT code, 29 runs (180 to 182 atoms): 87 to 2,105 s each on 4 vCPUs (AMD EPYC, Intel Xeon).", "relaxations with a learned potential, and not DFT, 2 runs (182 atoms): 7 to 10 s each on one shared H100.", "r²SCAN relaxation and single point, in our DFT code (182 atoms): 680 s on 16 vCPUs (Intel Xeon).", "single points in HSE06, DD-PBE0, HISS, with the search for lower states, in our DFT code, 4 runs (180 to 182 atoms): 42 to 155 s each on one H100.", "HSE06 relaxation and single point, in our DFT code, 4 runs (180 to 182 atoms): 25 to 75 s each on one H100.", "r²SCAN force constants by finite differences, in our DFT code, 4 runs (180 to 182 atoms): 285 to 2,781 s each on 8 vCPUs (AMD EPYC, Intel Xeon).", "r²SCAN relaxation and single point, in our DFT code, 3 runs (180 to 182 atoms): 288 to 473 s each on 8 vCPUs (AMD EPYC, Intel Xeon).", "the molecule O₂ in each method, in our DFT code (2 atoms): 52 s on one H200.", "single points in r²SCAN, HSE06, DD-PBE0, HISS, with the search for lower states, in our DFT code (180 atoms): 153 s on one H100.", "single points in HSE06, with the search for lower states, in our DFT code (180 atoms): 43 s on one H100."]}